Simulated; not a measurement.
{"formula": "Rb3K2NpS6", "space_group": "C2/m", "property": "Bader charges", "method": {"name": "r²SCAN+rVV10, with Bader's analysis of the density", "program": "our DFT code", "known_error": "In our tests on over 100 crystals, our DFT code's and VASP's mean charges of an element differed by 0.01 e in the median, and by about 0.3 e at most, in perchlorates, where our DFT code's match a calculation with all the electrons."}, "notes": ["A Bader charge is not an oxidation state: in a salt it's usually smaller, and in an alloy it also counts how the atoms share the space.", "Our own script averages the atoms' charges, and gives any maximum of the density on a bond between two like atoms of a non-metal or metalloid to those atoms.", "The values leave out spin–orbit coupling.", "The remaining notes are on the crystal's structure and ground state.", "With spin–orbit coupling a gap in r²SCAN+rVV10 is usually too narrow, so it needn't be nearer the real one than the gap without."], "caution": "The crystal's structure or ground state is in some doubt; see the notes after the results.", "structure": {"cell": {"a": 7.644, "b": 13.033, "c": 7.682, "beta": 109.12}, "sites": [["Rb", "2a", 0, 0, 0], ["Rb", "4g", 0, 0.3192, 0], ["K", "4h", 0, 0.164, 0.5], ["Np", "2d", 0, 0.5, 0.5], ["S", "4i", 0.3025, 0, 0.7039], ["S", "8j", 0.2022, 0.3632, 0.6982]], "relaxed_in": "r²SCAN+rVV10", "starting_structure": "a calculated one from the Alexandria database"}, "values": {"mean_charges_e": {"Rb": 0.81, "K": 0.81, "Np": 2.03, "S": -1.01}, "mean_basin_volumes_Å3": {"Rb": 29.3, "K": 21.1, "Np": 16.7, "S": 35.5}}, "ground_state": {"method": "r²SCAN+rVV10", "program": "our DFT code", "energy_above_hull_meV_per_atom": 123, "magnetic_order": "none"}, "notes_on_the_results": {"notes": ["The remaining notes are on the crystal's structure and ground state.", "At its size, the gap in r²SCAN+rVV10 is typically 20 to 40% too narrow, by our tests, and can be under half the real one."]}, "run_times": {"this_property": ["Our DFT code, r²SCAN+rVV10 single point with Bader charges (12 atoms, 96 k-points): 20 s on 16 vCPUs (Intel Xeon)."]}}